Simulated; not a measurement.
{"formula": "C3H12GaP", "space_group": "P2_1/m", "property": "refractive index and optical absorption", "method": {"name": "r²SCAN+rVV10 by independent particles, moved to HSE06's gap, without excitons, local fields, phonons or spin–orbit coupling", "program": "dft", "known_error": "In our tests on three crystals of molecules or rare-gas atoms the refractive index was 6 to 9% too high, partly because their relaxed cells are denser than the measured ones."}, "notes": ["The onsets rest on HSE06's gap, which is too narrow in such crystals, and leave out excitons, which lower a real edge and so take back much of that error, or reverse it. In our two tests, that gap lay 0.3 and 0.4 eV above the measured edge of absorption.", "Coordinates of k are in the reciprocal axes of the conventional cell.", "The remaining notes are on the crystal's structure and ground state.", "In a crystal of molecules, the gap in r²SCAN+rVV10 was typically 35 to 45% narrower than by G₀W₀ in our tests."], "structure": {"cell": {"a": 5.785, "b": 9.009, "c": 7.02, "beta": 114.9}, "sites": [["Ga", "2e", 0.1101, 0.25, 0.1253], ["C", "2e", 0.7932, 0.25, 0.5783], ["C", "4f", 0.2699, 0.0911, 0.7371], ["P", "2e", 0.1123, 0.25, 0.7868], ["H", "2e", 0.7974, 0.25, 0.4242], ["H", "2e", 0.8185, 0.25, 0.0769], ["H", "4f", 0.1853, -0.0109, 0.7625], ["H", "4f", 0.2493, 0.103, 0.2327], ["H", "4f", 0.2529, 0.0941, 0.576], ["H", "4f", 0.3083, 0.6516, 0.4075], ["H", "4f", 0.4712, 0.0932, 0.8458]], "relaxed_in": "r²SCAN+rVV10", "starting_structure": "a measured one from the Crystallography Open Database"}, "values": {"refractive_index_at_long_wavelengths": 1.68, "electronic_permittivity": 2.81, "refractive_index_at_589_nm": 1.7, "refractive_index_at_589_nm_by_polarisation": {"nearly perpendicular to the bc plane": 1.68, "along b": 1.69, "at 4° from c": 1.73}, "birefringence_at_long_wavelengths": 0.04, "birefringence_at_589_nm": 0.046, "abbe_number": 38, "onset_of_direct_absorption_at_1_per_μm_eV": 6.4, "onset_above_band_gap_eV": 0.28, "onset_of_direct_absorption_at_10_per_μm_eV": 6.79, "direct_absorption_at_589_nm_per_μm": 0, "efficiency_of_an_ideal_solar_cell_0.5_μm_thick_by_direct_absorption_percent": 0.0}, "ground_state": {"method": "r²SCAN+rVV10", "program": "dft", "energy_above_hull_meV_per_atom": 144, "magnetic_order": "none"}, "notes_on_the_results": {"notes": ["Every transition is moved up by 0.84 eV, which makes the least direct gap 6.28 eV, as in HSE06. The band gap in HSE06 is 6.12 eV, and without phonons nothing is absorbed between the two.", "The transition across r²SCAN+rVV10's least direct gap, at the zone-boundary point k = (0, 0, 0.5), is weak: its Kane energy 2|p|²/m is 0.58 eV, as a mean over polarisations. The first transition at that point whose mean Kane energy is 1 eV or more lies 0.12 eV higher.", "Some polarisation reaches 1 per μm at 6.32 eV, and at 6.66 eV all of them do, a spread of 0.34 eV. The first polarisation lies along b and the last at 43° from c, 90° apart.", "Up to 13 eV, the mean ε₂, smoothed by 0.1 eV, has peaks of 5.3 at 7.7 eV, 3.5 at 9.1 eV and 3.5 at 11.8 eV.", "The remaining notes are on the crystal's structure and ground state.", "Its volume ends 5% smaller than in the measured structure from which it began. The calculation leaves out thermal and zero-point expansion."]}, "run_times": {"this_property": ["HSE06 single point with band energies (34 atoms, 18 k-points, bands at 7 k-points): 13 s on 16 vCPUs (AMD EPYC).", "r²SCAN+rVV10 single point with independent-particle optics (34 atoms, 48 k-points, 124 bands, k·p interpolation between the k-points): 18 s on 16 vCPUs (AMD EPYC).", "r²SCAN+rVV10 single point with independent-particle optics (34 atoms, 48 k-points, 1 k-point for the optics, 56 empty bands): 13 s on 16 vCPUs (AMD EPYC).", "Together these used 12 vCPU-minutes."]}}